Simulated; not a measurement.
{"formula": "VWIr2", "space_group": "Cmmm", "property": "Bader charges", "method": {"name": "r²SCAN, with Bader's analysis of the density", "program": "our DFT code", "known_error": "In our tests on over 100 crystals, our DFT code's and VASP's mean charges of an element differed by 0.01 e in the median, and by about 0.3 e at most, in perchlorates, where our DFT code's match a calculation with all the electrons."}, "notes": ["A Bader charge is not an oxidation state: in a salt it's usually smaller, and in an alloy it also counts how the atoms share the space.", "Our own script averages the atoms' charges, and gives any maximum of the density on a bond between two like atoms of a non-metal or metalloid to those atoms.", "Electrons between the atoms, as in an electride, count as an atom's unless the density has a maximum there.", "The values leave out spin–orbit coupling."], "structure": {"cell": {"a": 5.483, "b": 7.605, "c": 2.748}, "sites": [["V", "2a", 0, 0, 0], ["W", "2b", 0.5, 0, 0], ["Ir", "4f", 0.25, 0.25, 0.5]], "relaxed_in": "r²SCAN", "starting_structure": "a calculated one from the Alexandria database"}, "values": {"mean_charges_e": {"V": 1.19, "W": 0.86, "Ir": -1.02}, "mean_basin_volumes_Å3": {"V": 9.3, "W": 13.2, "Ir": 17.4}}, "ground_state": {"method": "r²SCAN", "program": "our DFT code", "energy_above_hull_meV_per_atom": 38, "magnetic_order": "none"}, "run_times": {"this_property": ["Our DFT code, r²SCAN single point with Bader charges (4 atoms, 3,456 k-points): 37 s on 4 vCPUs (AMD EPYC)."]}}